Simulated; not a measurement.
{"formula": "DyNi3Al9", "space_group": "R32", "property": "plasma frequency and Fermi velocity", "method": {"name": "r²SCAN", "program": "Our DFT code and BoltzTraP2 26.3.1", "known_error": "In our tests on 28 metals, its plasma frequencies missed the measured ones by 13% in the median and were mostly too high, most of all in the magnets Fe and FeSn, at 1.7 and 2.6 times the measured."}, "notes": ["BoltzTraP2 interpolated the bands from 1169 irreducible k-points. The sums over the Fermi surface are at 300 K, without spin–orbit coupling. The plasma frequency is Drude's, unscreened. All electrons are taken to have one mean free path λ, which isn't calculated. Correlations that make electrons heavier are left out.", "The remaining notes are on the crystal's structure and ground state.", "Dy is calculated as trivalent, with its 4f electrons held in the core, so their moment and levels are left out. Its PAW file is pslibrary's, regenerated with an added f projector that was set by agreement with VASP."], "values": {"plasma_frequency_eV": 3.37, "rms_fermi_velocity_1e5_m_per_s": 6.5, "resistivity_times_mean_free_path_1e-16_ohm_m2": 28.9, "lowest_plasma_frequency_eV": 3.16, "highest_plasma_frequency_eV": 3.47, "resistivity_times_mean_free_path_along_best_axis_1e-16_ohm_m2": 27.3, "resistivity_times_mean_free_path_along_worst_axis_1e-16_ohm_m2": 32.8}, "structure": {"cell": {"a": 7.242, "c": 27.237}, "sites": [["Dy", "6c", 0, 0, 0.1668], ["Ni", "18f", 0, 0.3398, 0.4181], ["Al", "6c", 0, 0, 0.052], ["Al", "6c", 0, 0, 0.2817], ["Al", "6c", 0, 0, 0.3871], ["Al", "9d", 0.3342, 0, 0], ["Al", "9e", 0.2084, 0, 0.5], ["Al", "18f", 0, 0.6705, 0.5677]], "relaxed_in": "r²SCAN", "starting_structure": "a calculated one from the Open Quantum Materials Database"}, "ground_state": {"method": "r²SCAN", "program": "our DFT code", "energy_above_hull_meV_per_atom": 0, "magnetic_order_without_4f_moments": "none"}, "notes_on_the_results": {"notes": ["The plasma frequency is 3.47 eV in the ab plane and 3.16 along c, with a root mean square of 3.37. On their own k-mesh, these sums have 0.16 states per eV and atom at the Fermi level.", "The resistivity times λ is 27.3 × 10⁻¹⁶ Ω m² in the ab plane and 32.8 along c, with a harmonic mean of 28.9."]}, "run_times": {"this_property": ["Our DFT code, r²SCAN single point with band energies, 10 runs (26 atoms, 128 k-points): from 23 s (bands at 28 k-points) to 2.1 min (bands at 584 k-points) on 16 vCPUs (AMD EPYC), summing to 13 min.", "BoltzTraP2, band interpolation and Boltzmann transport, 5 runs (26 atoms, 7 bands): from 3 s (28 irreducible k-points) to 15 s (1,169 irreducible k-points) on 4 vCPUs (AMD EPYC), summing to 34 s.", "Together these used 3.5 vCPU-hours."]}}